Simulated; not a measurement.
{"formula": "Cr2Te3", "space_group": "P-31c", "property": "magnetocrystalline anisotropy and orbital moments", "method": {"name": "r²SCAN with spin–orbit coupling, in the projected form, by second variation, summed by tetrahedra, without the spins' canting", "program": "dft", "known_error": "On 20 ferromagnetic metals in our tests, given their measured structures and orders, it had the measured easy direction for 16 and the anisotropy constant within a factor of two for 10, but another order can reverse its sign. r²SCAN has no unique form for spins that can tilt. On 60 random magnets with small cells, in the DFT code but with smearing, older PAW data and coarser k-meshes, the spin–orbit part in its multicollinear form, which we trust less, differed from the projected form's by a median of 21%, and had the other sign for 6."}, "notes": ["These values belong to the calculated collinear order, which may well not be the real one, and another order would have others.", "The anisotropy field is 2K/M, the magnetic hardness is √(K/μ₀M²), and the bound on the energy product is for a coercivity as large as that field.", "The anisotropy is for 0 K, and includes the dipolar energy. We haven't tested the orbital moments against measurements.", "An element's sites are numbered as they come in the structure.", "The remaining notes are on the crystal's structure and ground state.", "r²SCAN can give a metal moments that are too large, or that the real one lacks, and can choose the wrong order.", "r²SCAN's large moments on Cr made several metals' volumes over 5% too large in our tests."], "caution": "The crystal's structure or ground state is in some doubt; see the notes after the results.", "values": {"anisotropy_constant_MJ_per_m3": 1.2, "anisotropy_energy_meV_per_magnetic_atom": 0.48, "easy_axis": "c", "direction_is_clear_of_the_k_point_error": true, "anisotropy_field_T": 5.5, "magnetic_hardness_parameter": 2.24, "bound_on_the_energy_product_kJ_per_m3": 60, "spin_magnetisation_T": 0.55, "orbital_moments_μB": {"spins along c": {"Cr1": 0.018, "Cr2": 0.0, "Cr3": 0.022, "Te": 0.028}, "spins along [1 −1 0]": {"Cr1": 0.017, "Cr2": 0.034, "Cr3": 0.023, "Te": 0.028}}}, "measured": ["The measured direction of the moments is along c, at 5 K, from magnetisation curves, on a single crystal (Purwar et al., arXiv:2407.17845, 2024).", "A measured direction is that of the real order, which may not be the calculated one, and can change with temperature.", "Measured: net moment 0.8 μB/atom (from magnetisation measurements)."], "structure": {"cell": {"a": 6.898, "c": 12.491}, "sites": [["Cr", "2b", 0, 0, 0], ["Cr", "2c", "1/3", "2/3", 0.25], ["Cr", "4f", "1/3", "2/3", -0.0086], ["Te", "12i", -0.0079, 0.3289, 0.6208]], "relaxed_in": "r²SCAN", "starting_structure": "a measured one from the Crystallography Open Database"}, "ground_state": {"method": "r²SCAN", "program": "dft", "energy_above_hull_meV_per_atom": 0, "magnetic_order": "ferromagnetic"}, "notes_on_the_results": {"notes": ["Spin–orbit coupling is added to the collinear state by second variation. In r²SCAN the spin moments within atomic spheres are Cr1 3.20, Cr2 3.36, Cr3 3.22, Te −0.21 μB.", "The easy axis is c. Spins at right angles to it, along [1 −1 0], cost 0.48 meV per magnetic atom more, so K = 1.20 MJ/m³, to within about 0.09 from the k-points and how they are summed.", "In meV per magnetic atom, the energy along [1 −1 0] less that along c is made of +0.42 from spin–orbit coupling in second variation with smearing, +0.06 from removing the smearing and +0.00 from the dipolar fields between the atoms (without a sample's shape). Half the change in each element's spin–orbit energy is Cr +0.08, Te +0.07. That splits what two elements cause together equally between them, and would add up to the first part if second order were exact. Here the shares add up to +0.14, which is far from it, so they are at best a rough guide to which element causes the anisotropy.", "Orbital moments are means over a site's atoms, projected on orthogonalised (Löwdin) atomic orbitals, in second variation, and positive where parallel to the atom's spin.", "The dipolar part is summed over the spin density of the run without spin–orbit coupling. It leaves out each atom's field on itself, taking an atom to be all the points that lie nearest to it.", "In its projected form, r²SCAN sees the spin density only along the direction that is being tested, so a tilt of the spins away from that direction has no exchange field. Symmetry lets the spins cant when they lie along some of these directions. The projected form leaves out the energy of that canting, which can exceed the whole anisotropy, and reverse its sign.", "By the DFT code's own check, second variation's spin–orbit part may be off even in sign, through terms of higher order in the coupling or too coarse a k-mesh.", "The finest k-mesh has 2,025 points. The directions' energies are summed on it by tetrahedra, which have no smearing but converge more slowly with the k-mesh. The density, the spin and orbital moments and the elements' shares have a Gaussian smearing of 0.1 eV. The PAW data and the cutoff, of 528 eV, are the defaults of the DFT code.", "The remaining notes are on the crystal's structure and ground state.", "Its volume ends 6% larger than in the measured structure from which it began, which is beyond the usual error."]}, "run_times": {"this_property": ["r²SCAN single point (20 atoms, 75 k-points, spin-polarised): 31 s on 8 vCPUs (Intel Xeon).", "NumPy and SciPy, dipolar sum over the spin density: 15 s on 8 vCPUs (Intel Xeon).", "r²SCAN single point with force-theorem magnetic anisotropy, continued from the converged state, 2 runs (20 atoms, 75 k-points, spin-polarised): 3.0 min (600-point k-mesh for the non-self-consistent bands) and 7.0 min (2,025-point k-mesh for the non-self-consistent bands) on 8 vCPUs (Intel Xeon).", "Together these used 87 vCPU-minutes."]}}